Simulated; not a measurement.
{"material": "amorphous SiO₂/largely crystalline HfO₂ with an oxide layer of 75% Ag and 25% C", "family": "dipole layers between amorphous silica and largely crystalline hafnia", "design": {"dopant": "C", "codopant": "Ag", "share": 75}, "added_cations_1e14_per_cm2": {"Ag": 5.44, "C": 1.81}, "method": "Learned potentials made this structure. NEP89 quenched the two films, and PET-MAD relaxed them, and then, with every mass set to 25 u, melted the middle of the stack at 5000 K, held it at 3200 K for 4.5 ps, cooled it to 1400 K in 9 ps and then to 100 K, and relaxed it. r²SCAN at 500 eV (PAW, Γ point, dipole correction) then relaxed it for up to 12 steps, towards 0.12 eV/Å. Atoms tagged 0 stayed where the potentials put them, and those tagged 2 moved as one body. The undoped stacks' and crystalline oxides' values were calculated beforehand in the DFT code, with the same PAW files. A threshold shift is the vacuum step of a blank, which is the same stack with a layer of HfO₂, less this stack's. In trials with C alone, no chain of bonds joined the silica to the hafnia in 12 of 16 cells. The shift of such a cell is that of two separate faces with the oxide between them, and not of a bonded gate stack. About half of the carbon was free CO₂.", "check_against_measurements": "This method missed its check: for six elements, differences between mean shifts were 0.32 V off, where 0.25 was allowed and predicting no change gives 0.44. That supports a large change's direction, and not its size. The other quantities are unchecked. No measured shift was compared for Ag. No measured shift was compared for C.", "limits": "There is no silicon channel, gate metal or fixed charge, and the layer was put at the interface by hand. The potentials have no explicit long-range electrostatics. PET-MAD's energies favour large dipoles more than r²SCAN's do, so it probably exaggerates differences between layers. The slab's free faces can set its gap. The melt's height is fixed by an assumed volume for each oxide, which the added thickness mostly repeats.", "note": "This is one small glass. Its step scatters from glass to glass by 0.6 to 1.2 V, depending on the layer, so only the mean of many is a prediction. A state's shares are as the DFT code divides it among the atoms, and another division would give other shares.", "zero_of_the_shifts": "The blank only adds HfO₂ to HfO₂, which should shift nothing, yet its vacuum step lies 0.26 ± 0.05 V from that of the stack with no layer, for an unknown cause. So the zero of these shifts is unsure by about that much, and those from the blank were mostly more negative than the measured ones.", "threshold_shift_of_all_cells_V": {"mean": -0.906, "standard_error": 0.093, "cells": 125, "mean_from_the_stack_with_no_layer": -0.631}, "r2SCAN": {"vacuum_step_hafnia_less_silica_eV": -0.966, "slab_gap_eV": 2.133, "highest_filled_state_shares": {"Si": 0.01, "O": 0.38, "Hf": 0.01, "Ag": 0.59, "C": 0.01}, "lowest_empty_state_shares": {"Si": 0.03, "O": 0.36, "Hf": 0.01, "Ag": 0.58, "C": 0.02}, "threshold_shift_V": -0.966, "largest_force_left_eV_per_angstrom": 0.151, "dopants": {"Ag": {"effective_coordination_number": 2.4, "oxygen_bond_angstrom": 2.224, "share_of_its_oxygens_on_Si": 0.58, "share_of_its_oxygens_on_Hf": 0.25}, "C": {"effective_coordination_number": 2.5, "oxygen_bond_angstrom": 1.223, "share_of_its_oxygens_on_Si": 0.0, "share_of_its_oxygens_on_Hf": 0.4}}, "Si_O_Si_bridges": 44, "oxygens_on_one_Si": 8, "O_O_bonds": 0}, "structure_from_the_learned_potentials": {"cell_angstrom": [10.5, 10.5, 29.0], "elements": "Si O O O O Si Si O O O Si O Si O O Si Si O Si Si O O O O O O O Si O O Si O O O O O O O Si O Si Si O O Si O Si O O O O Si O O O O Si O O O Si O O Si O O Si O O Si Si Si O Hf Hf O O O O O O O O Hf O Hf O O O O O Hf O Hf O Hf O O O O O Hf Hf O O Hf Hf O O O O O Hf Hf O O O O Hf Hf O O O O Hf Hf O O O O Hf Hf O O Hf Hf O Hf Hf O O O Hf O Ag Ag Ag C O O C Ag O O O O Ag Ag O", "tags": "000001011011011100101010101100101100001101100101011011011110000110100100221222121111112221212121122121112212111222111122122112111222222112212211111111111111111", "positions_angstrom": [[2.89, 8.423, 5.758], [7.888, 6.806, 6.106], [8.286, 2.009, 7.084], [9.665, 8.575, 5.61], [4.387, 8.602, 5.183], [5.38, 1.955, 18.255], [6.776, 9.222, 8.639], [4.219, 3.542, 9.723], [0.259, 4.814, 12.621], [8.072, 8.752, 7.776], [8.494, 2.319, 11.973], [0.264, 6.057, 10.274], [1.938, 3.24, 6.825], [7.228, 10.464, 9.578], [8.603, 8.692, 16.279], [9.46, 5.248, 9.756], [1.843, 8.073, 8.299], [3.144, 2.26, 6.345], [8.124, 6.656, 12.11], [1.388, 6.0, 6.3], [5.665, 1.716, 10.542], [4.971, 0.527, 5.593], [2.342, 9.443, 12.303], [1.742, 9.541, 5.401], [8.299, 5.86, 10.702], [8.966, 5.626, 8.294], [9.026, 7.956, 12.265], [9.501, 4.512, 13.65], [0.643, 9.047, 7.758], [0.4, 2.81, 6.521], [0.08, 2.213, 9.92], [2.182, 4.626, 6.062], [4.15, 7.675, 11.292], [2.095, 9.397, 15.331], [7.006, 9.18, 5.348], [5.868, 2.868, 6.037], [1.496, 6.551, 7.831], [10.315, 5.756, 6.002], [2.604, 8.166, 11.403], [6.228, 8.066, 9.646], [8.16, 8.385, 6.181], [6.584, 0.466, 10.996], [7.604, 0.939, 12.161], [10.125, 0.452, 6.13], [8.85, 5.644, 6.671], [9.858, 1.655, 11.256], [0.329, 9.528, 6.22], [2.086, 8.28, 9.858], [4.987, 1.571, 8.097], [1.685, 2.206, 10.408], [1.837, 6.917, 12.152], [9.874, 1.693, 7.102], [9.995, 3.703, 9.674], [5.775, 9.704, 11.627], [2.157, 7.042, 5.323], [2.818, 1.999, 14.138], [5.669, 8.143, 11.168], [2.344, 4.663, 10.942], [0.1, 8.946, 18.152], [5.635, 9.435, 7.513], [4.702, 1.822, 6.504], [6.578, 3.609, 8.399], [3.113, 8.473, 7.375], [1.158, 5.6, 11.54], [6.726, 2.988, 18.357], [1.97, 3.516, 8.41], [2.602, 3.483, 9.889], [10.328, 1.296, 8.587], [8.047, 4.34, 6.207], [5.484, 2.63, 9.213], [7.188, 3.207, 6.929], [5.518, 9.542, 5.899], [3.481, 2.167, 21.99], [10.48, 0.696, 23.383], [0.983, 4.973, 16.41], [6.976, 2.166, 21.994], [5.226, 4.654, 23.76], [5.231, 7.095, 23.81], [10.424, 3.705, 17.884], [5.232, 9.903, 23.756], [8.518, 0.846, 19.585], [2.31, 4.415, 17.832], [8.742, 8.768, 20.051], [3.589, 9.822, 19.65], [5.652, 1.037, 16.964], [0.156, 4.852, 19.661], [10.477, 4.694, 21.803], [10.475, 7.418, 21.997], [10.486, 9.946, 21.798], [5.3, 0.795, 19.456], [1.733, 9.901, 23.754], [1.646, 7.556, 18.393], [3.478, 4.695, 21.804], [3.542, 4.627, 19.555], [10.478, 2.169, 21.996], [8.681, 7.813, 18.131], [3.251, 8.697, 18.107], [3.479, 7.416, 22.0], [8.726, 4.654, 23.758], [1.572, 6.798, 16.509], [6.983, 7.414, 21.991], [1.81, 2.367, 18.24], [0.114, 10.249, 19.646], [6.956, 9.114, 18.051], [1.733, 1.842, 23.806], [3.481, 0.696, 23.381], [7.186, 10.287, 16.344], [8.725, 7.098, 23.817], [8.442, 1.318, 16.575], [2.131, 0.734, 19.44], [8.799, 3.791, 19.987], [3.485, 9.94, 21.799], [6.979, 5.948, 23.387], [8.727, 3.284, 22.285], [5.167, 3.526, 20.296], [7.706, 3.326, 11.081], [1.621, 3.398, 20.1], [10.27, 6.385, 18.424], [6.978, 0.698, 23.385], [8.728, 8.534, 22.282], [5.282, 8.82, 20.245], [1.726, 4.65, 23.758], [8.733, 9.907, 23.75], [7.668, 6.187, 18.605], [6.728, 4.754, 19.598], [1.728, 8.532, 22.282], [9.94, 4.724, 15.162], [3.921, 2.676, 18.264], [6.329, 10.11, 14.637], [5.226, 1.847, 23.813], [5.228, 3.286, 22.285], [5.232, 8.532, 22.284], [1.722, 7.093, 23.812], [6.979, 9.944, 21.802], [10.474, 5.946, 23.388], [6.922, 10.025, 19.782], [1.954, 6.058, 19.786], [1.729, 3.284, 22.283], [3.476, 5.946, 23.39], [2.147, 3.91, 15.036], [8.727, 1.847, 23.812], [6.98, 4.692, 21.803], [8.83, 2.318, 18.238], [5.039, 5.728, 19.083], [1.427, 0.968, 12.55], [7.944, 9.228, 13.607], [10.297, 10.106, 15.771], [2.918, 8.589, 15.137], [1.693, 8.836, 20.193], [1.876, 2.006, 16.168], [2.299, 2.637, 15.109], [4.576, 0.739, 14.358], [8.299, 5.557, 13.293], [3.759, 7.839, 14.906], [9.032, 2.964, 13.378], [6.516, 7.087, 12.083], [0.281, 8.954, 13.116], [6.016, 4.7, 11.314], [0.084, 1.242, 18.261]]}, "structure_after_r2SCAN": {"cell_angstrom": [10.5, 10.5, 29.0], "elements": "Si O O O O Si Si O O O Si O Si O O Si Si O Si Si O O O O O O O Si O O Si O O O O O O O Si O Si Si O O Si O Si O O O O Si O O O O Si O O O Si O O Si O O Si O O Si Si Si O Hf Hf O O O O O O O O Hf O Hf O O O O O Hf O Hf O Hf O O O O O Hf Hf O O Hf Hf O O O O O Hf Hf O O O O Hf Hf O O O O Hf Hf O O O O Hf Hf O O Hf Hf O Hf Hf O O O Hf O Ag Ag Ag C O O C Ag O O O O Ag Ag O", "tags": "000001011011011100101010101100101100001101100101011011011110000110100100221222121111112221212121122121112212111222111122122112111222222112212211111111111111111", "positions_angstrom": [[2.89, 8.423, 5.758], [7.888, 6.806, 6.106], [8.286, 2.009, 7.084], [9.665, 8.575, 5.61], [4.387, 8.602, 5.183], [5.326, 1.68, 18.404], [6.776, 9.222, 8.639], [4.211, 3.517, 9.737], [0.27, 4.798, 12.671], [8.072, 8.752, 7.776], [8.506, 2.293, 12.006], [0.241, 6.044, 10.314], [1.938, 3.24, 6.825], [7.233, 10.458, 9.586], [8.524, 8.306, 16.429], [9.456, 5.227, 9.755], [1.843, 8.073, 8.299], [3.144, 2.26, 6.345], [8.094, 6.639, 12.065], [1.388, 6.0, 6.3], [5.66, 1.699, 10.547], [4.971, 0.527, 5.593], [2.283, 9.443, 12.221], [1.742, 9.541, 5.401], [8.269, 5.814, 10.681], [8.966, 5.626, 8.294], [8.948, 7.979, 12.149], [9.494, 4.52, 13.685], [0.643, 9.047, 7.758], [0.4, 2.81, 6.521], [0.068, 2.184, 9.948], [2.182, 4.626, 6.062], [4.141, 7.679, 11.28], [2.168, 9.096, 15.197], [7.006, 9.18, 5.348], [5.868, 2.868, 6.037], [1.496, 6.551, 7.831], [10.315, 5.756, 6.002], [2.596, 8.128, 11.39], [6.222, 8.064, 9.637], [8.16, 8.385, 6.181], [6.588, 0.454, 11.008], [7.596, 0.919, 12.187], [10.125, 0.452, 6.13], [8.85, 5.644, 6.671], [9.838, 1.623, 11.265], [0.329, 9.528, 6.22], [2.068, 8.241, 9.855], [4.987, 1.571, 8.097], [1.69, 2.175, 10.407], [1.852, 6.89, 12.165], [9.874, 1.693, 7.102], [10.003, 3.686, 9.683], [5.781, 9.684, 11.628], [2.157, 7.042, 5.323], [3.105, 2.123, 14.392], [5.664, 8.126, 11.158], [2.318, 4.632, 10.95], [0.019, 8.628, 18.37], [5.635, 9.435, 7.513], [4.702, 1.822, 6.504], [6.578, 3.609, 8.399], [3.113, 8.473, 7.375], [1.146, 5.576, 11.569], [6.671, 2.698, 18.533], [1.97, 3.516, 8.41], [2.594, 3.466, 9.887], [10.328, 1.296, 8.587], [8.047, 4.34, 6.207], [5.486, 2.628, 9.219], [7.188, 3.207, 6.929], [5.518, 9.542, 5.899], [3.425, 1.911, 22.163], [10.424, 0.441, 23.556], [0.776, 4.879, 16.647], [6.921, 1.91, 22.168], [5.17, 4.398, 23.933], [5.176, 6.839, 23.984], [10.334, 3.408, 18.025], [5.177, 9.648, 23.929], [8.487, 0.556, 19.798], [2.182, 4.198, 18.0], [8.679, 8.481, 20.243], [3.541, 9.581, 19.83], [5.607, 0.724, 17.133], [0.116, 4.556, 19.808], [10.422, 4.439, 21.976], [10.419, 7.162, 22.171], [10.43, 9.69, 21.972], [5.254, 0.538, 19.62], [1.677, 9.645, 23.927], [1.62, 7.32, 18.572], [3.422, 4.439, 21.977], [3.494, 4.368, 19.704], [10.423, 1.913, 22.17], [8.632, 7.528, 18.334], [3.215, 8.443, 18.287], [3.423, 7.16, 22.173], [8.671, 4.398, 23.931], [1.529, 6.67, 16.614], [6.927, 7.158, 22.164], [1.753, 2.106, 18.361], [0.062, 9.984, 19.818], [6.964, 8.845, 18.223], [1.677, 1.586, 23.979], [3.426, 0.44, 23.554], [7.195, 9.999, 16.498], [8.669, 6.843, 23.991], [8.346, 1.043, 16.796], [2.108, 0.49, 19.583], [8.752, 3.494, 20.172], [3.429, 9.685, 21.972], [6.923, 5.692, 23.56], [8.671, 3.028, 22.458], [5.098, 3.265, 20.472], [7.712, 3.289, 11.094], [1.559, 3.135, 20.253], [10.279, 6.015, 18.405], [6.922, 0.443, 23.558], [8.672, 8.278, 22.456], [5.235, 8.569, 20.412], [1.67, 4.395, 23.932], [8.677, 9.651, 23.924], [7.704, 5.903, 18.927], [6.679, 4.445, 19.79], [1.672, 8.276, 22.455], [9.876, 4.776, 15.208], [3.884, 2.444, 18.414], [6.365, 9.901, 14.762], [5.171, 1.591, 23.986], [5.172, 3.03, 22.458], [5.176, 8.276, 22.457], [1.667, 6.837, 23.985], [6.924, 9.688, 21.975], [10.418, 5.691, 23.561], [6.874, 9.756, 19.957], [1.88, 5.811, 19.96], [1.674, 3.028, 22.456], [3.42, 5.69, 23.563], [1.882, 3.732, 15.27], [8.671, 1.591, 23.985], [6.924, 4.436, 21.976], [8.787, 2.017, 18.428], [5.008, 5.422, 19.193], [2.349, 1.116, 12.534], [7.943, 9.151, 13.627], [10.459, 8.346, 15.497], [3.028, 8.33, 14.974], [1.653, 8.584, 20.36], [2.028, 1.778, 16.325], [2.344, 2.547, 15.336], [4.716, 0.714, 14.626], [8.318, 5.584, 13.276], [3.891, 7.611, 14.721], [9.008, 2.977, 13.406], [6.483, 7.04, 12.059], [0.169, 9.144, 12.613], [6.037, 4.575, 11.531], [0.044, 0.974, 18.464]]}, "run_times": ["melt and quench of 2 cells with the learned potential PET-MAD, 64 runs (159 atoms): 2,135 to 7,452 s each on 4 vCPUs (AMD EPYC, Intel Xeon).", "r²SCAN relaxation, 126 runs (159 atoms): 114 to 886 s each on 16 vCPUs (AMD EPYC, Intel Xeon).", "HSE06 single point, 4 runs (159 atoms): 567 to 666 s each on 16 vCPUs (AMD EPYC, Intel Xeon)."]}